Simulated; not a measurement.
{"material": "amorphous SiO₂/largely crystalline HfO₂ with an oxide layer of 75% Lu and 25% Be", "family": "dipole layers between amorphous silica and largely crystalline hafnia", "design": {"dopant": "Lu", "codopant": "Be", "share": 25}, "added_cations_1e14_per_cm2": {"Be": 1.81, "Lu": 5.44}, "method": "Learned potentials made this structure. NEP89 quenched the two films, and PET-MAD relaxed them, and then, with every mass set to 25 u, melted the middle of the stack at 5000 K, held it at 3200 K for 4.5 ps, cooled it to 1400 K in 9 ps and then to 100 K, and relaxed it. r²SCAN at 500 eV (PAW, Γ point, dipole correction) then relaxed it for up to 12 steps, towards 0.12 eV/Å. Atoms tagged 0 stayed where the potentials put them, and those tagged 2 moved as one body. The undoped stacks' and crystalline oxides' values were calculated beforehand in the DFT code, with the same PAW files. A threshold shift is the vacuum step of a blank, which is the same stack with a layer of HfO₂, less this stack's.", "check_against_measurements": "This method missed its check: for six elements, differences between mean shifts were 0.32 V off, where 0.25 was allowed and predicting no change gives 0.44. That supports a large change's direction, and not its size. The other quantities are unchecked. No measured shift was compared for Be. No measured shift was compared for Lu.", "limits": "There is no silicon channel, gate metal or fixed charge, and the layer was put at the interface by hand. The potentials have no explicit long-range electrostatics. PET-MAD's energies favour large dipoles more than r²SCAN's do, so it probably exaggerates differences between layers. The slab's free faces can set its gap. The melt's height is fixed by an assumed volume for each oxide, which the added thickness mostly repeats.", "note": "This is one small glass. Its step scatters from glass to glass by 0.6 to 1.2 V, depending on the layer, so only the mean of many is a prediction. A state's shares are as the DFT code divides it among the atoms, and another division would give other shares.", "zero_of_the_shifts": "The blank only adds HfO₂ to HfO₂, which should shift nothing, yet its vacuum step lies 0.26 ± 0.05 V from that of the stack with no layer, for an unknown cause. So the zero of these shifts is unsure by about that much, and those from the blank were mostly more negative than the measured ones. This layer's mean shift is negative from the blank and positive from the stack with no layer, so the calculation doesn't show which way it moves a threshold.", "threshold_shift_of_all_cells_V": {"mean": -0.246, "standard_error": 0.077, "cells": 128, "mean_from_the_stack_with_no_layer": 0.019}, "r2SCAN": {"vacuum_step_hafnia_less_silica_eV": -0.623, "slab_gap_eV": 4.273, "highest_filled_state_shares": {"O": 0.91, "Si": 0.0, "Hf": 0.04, "Be": 0.0, "Lu": 0.05}, "lowest_empty_state_shares": {"O": 0.39, "Si": 0.0, "Hf": 0.6, "Be": 0.0, "Lu": 0.0}, "threshold_shift_V": 0.075, "largest_force_left_eV_per_angstrom": 0.09, "dopants": {"Be": {"effective_coordination_number": 3.8, "oxygen_bond_angstrom": 1.63, "share_of_its_oxygens_on_Si": 0.33, "share_of_its_oxygens_on_Hf": 0.67}, "Lu": {"effective_coordination_number": 5.35, "oxygen_bond_angstrom": 2.219, "share_of_its_oxygens_on_Si": 0.32, "share_of_its_oxygens_on_Hf": 0.79}}, "Si_O_Si_bridges": 41, "oxygens_on_one_Si": 13, "O_O_bonds": 0}, "structure_from_the_learned_potentials": {"cell_angstrom": [10.5, 10.5, 29.0], "elements": "O O Si Si O O O O O Si O O O Si Si Si O O Si O Si O O Si O Si O Si O O O O O O O Si Si O Si O Si Si Si O O O Si Si O Si O O O O Si O O Si O O O O O O Si O O O O O Si O Hf O O O O Hf Hf Hf O O O O O Hf O Hf O Hf O O O O Hf Hf O O Hf O O O Hf Hf Hf O O O O Hf O O Hf O O Hf Hf O O O O O O O O Hf O Hf O O O O Hf O O O Hf Hf O Hf O O Hf O O Be O Lu Lu O O Lu O O O Be O Lu O O Lu O Lu", "tags": "0101110001010011111010110011101101100000001000010100000110111011010100112212122211112121211122221212111212221122211211221221111211121221222112121111111111111111111", "positions_angstrom": [[4.548, 9.423, 6.531], [9.841, 3.54, 9.738], [1.286, 8.733, 9.14], [0.628, 2.311, 10.141], [3.289, 0.52, 13.128], [3.691, 0.23, 10.546], [8.358, 1.677, 8.701], [8.595, 7.397, 7.995], [8.01, 4.345, 7.806], [4.744, 5.917, 10.44], [7.079, 8.586, 6.042], [0.109, 1.521, 11.381], [4.397, 6.359, 8.918], [4.321, 5.8, 7.422], [5.59, 8.051, 12.545], [3.866, 10.041, 12.031], [8.689, 8.525, 10.318], [6.743, 2.458, 12.17], [9.7, 4.929, 10.98], [0.946, 1.65, 8.683], [9.354, 7.347, 9.402], [2.76, 8.645, 8.453], [5.944, 1.292, 9.909], [4.947, 3.902, 14.603], [8.089, 6.135, 5.815], [7.242, 4.876, 6.462], [5.429, 7.223, 16.774], [4.336, 1.603, 9.995], [7.255, 7.836, 12.652], [6.336, 0.711, 5.559], [5.348, 7.173, 11.209], [3.314, 5.502, 11.084], [6.229, 2.314, 7.599], [5.588, 0.686, 14.679], [2.018, 4.312, 13.026], [0.662, 1.818, 7.073], [0.393, 9.435, 6.466], [3.767, 2.085, 8.533], [6.037, 2.273, 6.001], [2.039, 2.406, 6.497], [8.977, 3.139, 8.27], [6.831, 1.205, 8.599], [8.526, 8.606, 11.94], [0.237, 0.528, 6.166], [6.647, 10.227, 7.978], [4.456, 2.57, 5.86], [3.451, 2.866, 7.116], [5.543, 6.582, 15.282], [1.895, 8.942, 6.024], [2.074, 4.558, 11.463], [9.952, 2.892, 6.988], [6.951, 3.549, 5.49], [3.434, 4.455, 7.398], [9.718, 8.455, 5.872], [8.378, 7.651, 6.407], [4.304, 2.718, 11.178], [1.872, 3.286, 10.468], [3.227, 8.516, 6.879], [8.476, 10.139, 12.449], [9.707, 7.675, 12.526], [5.532, 9.713, 12.306], [3.613, 6.975, 6.551], [5.286, 4.376, 13.086], [5.815, 4.674, 10.585], [6.135, 9.835, 6.481], [8.884, 5.936, 10.051], [0.512, 7.299, 9.317], [9.106, 4.657, 12.408], [0.296, 9.447, 8.079], [5.799, 5.492, 6.856], [5.612, 3.522, 11.746], [1.272, 9.24, 10.662], [1.499, 0.156, 21.981], [5.334, 8.91, 21.502], [0.452, 9.271, 17.489], [0.13, 0.16, 23.454], [9.342, 7.074, 18.697], [9.336, 1.906, 23.081], [1.498, 7.156, 21.98], [9.336, 8.904, 23.084], [1.806, 1.826, 18.054], [1.264, 3.75, 19.786], [3.724, 8.506, 18.835], [2.186, 3.751, 16.153], [5.379, 7.159, 23.46], [5.893, 5.24, 19.307], [8.191, 0.156, 23.509], [2.666, 3.719, 18.081], [2.611, 1.906, 21.697], [0.241, 5.724, 19.309], [1.153, 7.329, 19.875], [4.41, 2.906, 17.709], [0.131, 7.159, 23.454], [8.19, 3.657, 23.508], [4.083, 8.905, 23.085], [6.747, 7.156, 21.986], [9.285, 0.392, 19.381], [0.083, 5.412, 21.496], [10.28, 9.063, 19.319], [7.859, 1.906, 21.697], [0.792, 6.513, 14.442], [2.499, 8.34, 16.266], [5.226, 1.524, 16.595], [1.498, 3.656, 21.98], [5.65, 9.095, 19.148], [8.19, 7.155, 23.51], [5.379, 0.158, 23.458], [7.86, 5.407, 21.696], [4.492, 5.311, 15.324], [0.342, 1.832, 19.359], [7.861, 8.906, 21.698], [5.379, 3.658, 23.46], [4.083, 5.406, 23.086], [0.72, 9.402, 14.0], [7.284, 5.213, 17.793], [4.084, 1.905, 23.086], [7.086, 0.907, 13.342], [6.384, 7.119, 19.771], [0.084, 8.911, 21.497], [5.333, 5.411, 21.502], [4.018, 5.232, 18.759], [0.13, 3.658, 23.452], [2.938, 3.657, 23.508], [4.86, 0.032, 17.846], [3.888, 2.696, 14.608], [7.686, 1.767, 19.251], [7.251, 8.88, 17.951], [6.748, 0.155, 21.986], [3.191, 0.875, 15.881], [9.318, 2.928, 18.557], [6.766, 3.52, 19.889], [2.939, 0.156, 23.508], [0.634, 8.244, 15.597], [0.083, 1.911, 21.495], [2.612, 8.907, 21.694], [7.118, 1.792, 17.393], [9.335, 5.406, 23.082], [6.747, 3.657, 21.986], [5.332, 1.912, 21.502], [0.958, 4.316, 14.71], [7.108, 6.149, 15.23], [2.938, 7.156, 23.507], [7.788, 7.176, 17.232], [2.611, 5.407, 21.695], [9.185, 7.604, 15.849], [2.448, 2.246, 15.377], [5.147, 7.511, 14.017], [10.443, 0.878, 13.4], [8.024, 3.608, 16.482], [1.045, 2.264, 14.56], [6.226, 3.297, 15.404], [1.348, 7.988, 12.364], [1.298, 10.458, 19.8], [3.415, 8.507, 12.246], [0.736, 5.462, 11.136], [3.983, 0.957, 14.398], [9.546, 4.51, 15.29], [8.901, 6.229, 14.001], [6.608, 0.204, 19.928], [8.603, 1.48, 14.351], [2.662, 10.164, 17.671], [1.518, 5.588, 17.833], [3.351, 6.941, 17.567]]}, "structure_after_r2SCAN": {"cell_angstrom": [10.5, 10.5, 29.0], "elements": "O O Si Si O O O O O Si O O O Si Si Si O O Si O Si O O Si O Si O Si O O O O O O O Si Si O Si O Si Si Si O O O Si Si O Si O O O O Si O O Si O O O O O O Si O O O O O Si O Hf O O O O Hf Hf Hf O O O O O Hf O Hf O Hf O O O O Hf Hf O O Hf O O O Hf Hf Hf O O O O Hf O O Hf O O Hf Hf O O O O O O O O Hf O Hf O O O O Hf O O O Hf Hf O Hf O O Hf O O Be O Lu Lu O O Lu O O O Be O Lu O O Lu O Lu", "tags": "0101110001010011111010110011101101100000001000010100000110111011010100112212122211112121211122221212111212221122211211221221111211121221222112121111111111111111111", "positions_angstrom": [[4.548, 9.423, 6.531], [9.87, 3.54, 9.709], [1.286, 8.733, 9.14], [0.665, 2.334, 10.117], [3.349, 0.417, 12.981], [3.689, 0.177, 10.42], [8.358, 1.677, 8.701], [8.595, 7.397, 7.995], [8.01, 4.345, 7.806], [4.798, 5.864, 10.402], [7.079, 8.586, 6.042], [0.17, 1.575, 11.38], [4.397, 6.359, 8.918], [4.321, 5.8, 7.422], [5.637, 8.018, 12.497], [3.928, 9.945, 11.876], [8.7, 8.536, 10.309], [6.894, 2.454, 11.986], [9.731, 4.908, 10.929], [0.946, 1.65, 8.683], [9.355, 7.353, 9.4], [2.76, 8.645, 8.453], [5.946, 1.27, 9.899], [5.182, 3.84, 14.396], [8.089, 6.135, 5.815], [7.242, 4.876, 6.462], [5.395, 7.076, 16.789], [4.339, 1.574, 9.972], [7.313, 7.866, 12.65], [6.336, 0.711, 5.559], [5.497, 7.029, 11.219], [3.359, 5.489, 11.061], [6.229, 2.314, 7.599], [5.782, 0.574, 14.426], [2.118, 4.192, 12.948], [0.662, 1.818, 7.073], [0.393, 9.435, 6.466], [3.767, 2.085, 8.533], [6.037, 2.273, 6.001], [2.039, 2.406, 6.497], [8.977, 3.139, 8.27], [6.831, 1.205, 8.599], [8.588, 8.598, 11.938], [0.237, 0.528, 6.166], [6.647, 10.227, 7.978], [4.456, 2.57, 5.86], [3.451, 2.866, 7.116], [5.58, 6.595, 15.241], [1.895, 8.942, 6.024], [2.128, 4.529, 11.412], [9.952, 2.892, 6.988], [6.951, 3.549, 5.49], [3.434, 4.455, 7.398], [9.718, 8.455, 5.872], [8.378, 7.651, 6.407], [4.345, 2.662, 11.18], [1.924, 3.304, 10.366], [3.227, 8.516, 6.879], [8.626, 10.136, 12.463], [9.766, 7.627, 12.468], [5.582, 9.649, 12.111], [3.613, 6.975, 6.551], [5.48, 4.401, 12.899], [5.819, 4.572, 10.371], [6.135, 9.835, 6.481], [8.918, 5.926, 10.018], [0.512, 7.299, 9.317], [9.078, 4.597, 12.314], [0.296, 9.447, 8.079], [5.799, 5.492, 6.856], [5.71, 3.477, 11.593], [1.288, 9.246, 10.65], [1.76, -0.106, 21.594], [5.595, 8.648, 21.115], [0.592, 9.213, 17.199], [0.392, -0.102, 23.067], [9.568, 6.907, 18.526], [9.597, 1.643, 22.694], [1.76, 6.894, 21.593], [9.597, 8.642, 22.697], [2.106, 1.629, 17.782], [1.461, 3.516, 19.439], [3.879, 8.505, 18.715], [2.605, 3.604, 15.927], [5.64, 6.897, 23.073], [6.078, 4.938, 18.853], [8.452, -0.107, 23.123], [2.949, 3.514, 17.836], [2.872, 1.644, 21.31], [0.404, 5.461, 18.971], [1.534, 6.984, 19.432], [4.788, 2.812, 17.566], [0.393, 6.897, 23.068], [8.452, 3.394, 23.121], [4.345, 8.642, 22.698], [7.009, 6.894, 21.599], [9.486, 0.174, 19.107], [0.345, 5.15, 21.11], [10.417, 8.889, 19.002], [8.12, 1.644, 21.311], [1.069, 6.446, 14.212], [2.667, 8.136, 16.16], [5.422, 1.385, 16.346], [1.76, 3.394, 21.594], [5.871, 8.846, 18.734], [8.452, 6.893, 23.124], [5.641, -0.104, 23.072], [8.121, 5.145, 21.31], [4.711, 5.199, 15.166], [0.57, 1.602, 18.999], [8.123, 8.643, 21.311], [5.641, 3.396, 23.073], [4.344, 5.143, 22.699], [0.886, 9.323, 13.863], [7.505, 4.916, 17.413], [4.345, 1.643, 22.7], [7.304, 0.993, 13.244], [6.654, 6.82, 19.325], [0.346, 8.648, 21.111], [5.594, 5.149, 21.116], [4.11, 5.068, 18.579], [0.392, 3.395, 23.066], [3.2, 3.395, 23.121], [5.092, -0.18, 17.473], [4.146, 2.607, 14.31], [7.891, 1.516, 18.902], [7.523, 8.702, 17.56], [7.01, -0.107, 21.6], [3.417, 0.811, 15.636], [9.553, 2.631, 18.111], [7.035, 3.287, 19.52], [3.2, -0.106, 23.122], [0.834, 8.123, 15.422], [0.345, 1.649, 21.108], [2.874, 8.644, 21.307], [7.336, 1.482, 17.05], [9.596, 5.144, 22.696], [7.008, 3.394, 21.599], [5.594, 1.649, 21.115], [1.22, 4.356, 14.705], [7.183, 6.322, 15.107], [3.199, 6.894, 23.12], [8.013, 6.921, 17.056], [2.872, 5.144, 21.309], [9.479, 7.334, 15.73], [2.686, 2.178, 15.126], [5.152, 7.548, 13.989], [10.674, 0.831, 13.358], [8.407, 3.16, 16.073], [1.207, 2.243, 14.497], [6.489, 3.174, 15.097], [1.442, 7.843, 12.261], [1.505, 10.233, 19.445], [3.506, 8.4, 12.076], [0.771, 5.432, 11.127], [4.174, 0.896, 14.158], [9.779, 4.475, 15.115], [8.972, 6.148, 13.896], [6.839, -0.066, 19.542], [8.797, 1.596, 14.337], [2.889, 10.02, 17.414], [1.546, 5.287, 17.397], [3.258, 6.832, 17.713]]}, "run_times": ["melt and quench of 2 cells with the learned potential PET-MAD, 64 runs (163 atoms): 2,660 to 5,688 s each on 4 vCPUs (AMD EPYC, Intel Xeon).", "r²SCAN relaxation, 128 runs (163 atoms): 134 to 571 s each on 16 vCPUs (AMD EPYC, Intel Xeon).", "HSE06 single point, 4 runs (163 atoms): 427 to 854 s each on 16 vCPUs (AMD EPYC, Intel Xeon)."]}